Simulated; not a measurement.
{"formula": "Ti2TlC", "space_group": "P6_3/mmc", "property": "relaxed structure and formation energy", "method": {"name": "r²SCAN", "program": "our DFT code", "known_error": "On alloys and other crystals with few anions or none in our tests, it missed measured formation enthalpies by 0.05 eV per atom and volumes by 1.5% on average. Its competing phases and elements may have used any of our builds. Put on one zero, their energies agreed within 0.13 meV per atom in nine of ten, but about one magnetic run in fifty ended in another state."}, "notes": ["A learned potential took the relaxation's first steps, and DFT finished it. No distortion of lower symmetry was looked for, except any that an order of spins or orbitals brings, so the crystal may be unstable against one.", "The values with spin–orbit coupling rest on a further run, with no atom moved. All the others leave it out. In our tests on six compounds, our DFT code and VASP differed by 0.01 eV per atom on average in the coupling's effect on the formation energy.", "The hull is built from a list of measured and predicted phases of these elements, in the same method. Most of those were relaxed by a learned potential and then loosely by DFT, which in a few left the potential's cell as it was.", "In our tests the cohesive energies of 22 transition metals missed by 0.4 eV per atom on average, and a compound carries its elements' errors in proportion.", "Without spin–orbit coupling, which lowers free atoms of Tl, Pb, Bi and Po, the cohesive energy is too high.", "The states at the Fermi level are averaged over about 0.1 eV.", "The formation energy is relative to ω-Ti (lower in r²SCAN than its usual form), hcp Tl and graphite.", "Our list of phases has no other structure of this formula, so none was compared."], "values": {"formation_energy_eV_per_atom": -0.684, "energy_above_hull_meV_per_atom": 0, "cohesive_energy_eV_per_atom": 5.45, "band_gap_eV": 0.0, "states_at_fermi_level_per_eV_per_atom": 0.28, "unenhanced_sommerfeld_coefficient_mJ_per_K2_per_mol_of_atoms": 0.67, "density_g_per_cm3": 8.49, "volume_Å3_per_atom": 15.27, "magnetic_order": "none", "formation_energy_with_spin_orbit_eV_per_atom": -0.707, "band_gap_with_spin_orbit_eV": 0.0, "states_at_fermi_level_with_spin_orbit_per_eV_per_atom": 0.3, "dimensions_of_bonding": 3, "is_polar": false, "nearest_neighbours_Å": {"Ti–C": 2.13, "Ti–Tl": 3.04}, "neighbours": {"Ti": "3 C at 2.13 Å, 9 Ti (3 at 2.85 and 6 at 3.16 Å) and 3 Tl at 3.04 Å", "Tl": "6 Ti at 3.04 Å and 6 Tl at 3.16 Å [anticuboctahedron]", "C": "6 Ti at 2.13 Å [CTi₆ octahedron, angles 84 to 96°]"}, "lowest_mixture_of_other_formulas": [{"formula": "Ti5Tl2C3", "space_group": "R-3m", "share_of_atoms": 0.833, "formation_energy_eV_per_atom": -0.761, "structure_is_by_analogy": true}, {"formula": "Ti3Tl", "space_group": "Pm-3m", "share_of_atoms": 0.111, "formation_energy_eV_per_atom": -0.073, "structure_is_by_analogy": true}, {"formula": "Tl", "share_of_atoms": 0.056}], "energy_above_that_mixture_meV_per_atom": -42}, "measured": ["Measured: density 8.59 g/cm³ (X-ray diffraction).", "Measured: density 8.63 g/cm³ (theoretical density from lattice parameters)."], "structure": {"cell": {"a": 3.161, "c": 14.119}, "sites": [["Ti", "4f", "1/3", "2/3", 0.5777], ["Tl", "2c", "1/3", "2/3", 0.25], ["C", "2a", 0, 0, 0]], "relaxed_in": "r²SCAN", "before_relaxation": {"source": "a calculated one from the Materials Project", "space_group": "P6_3/mmc", "cell": {"a": 3.165, "c": 14.107}, "sites": [["Ti", "4f", "1/3", "2/3", 0.5779], ["Tl", "2c", "1/3", "2/3", 0.25], ["C", "2a", 0, 0, 0]]}}, "notes_on_the_results": {"notes": ["Through its 3 C, Ti shares edges with 3 Ti, and corners with 9 Ti (Ti–C–Ti 96 to 180°). That count leaves out Tl.", "The relaxed crystal is itself among the listed phases, one from the Materials Project, and the Materials Project or the COD lists a sample in its space group.", "No lower state came from starting with parallel spins.", "Its electrons could fill whole bands, but these overlap the next by at least 1.81 eV."]}, "run_times": {"relaxation_and_ground_state": ["Our DFT code, r²SCAN single point, 5 runs (8 atoms): from 6 s (363 k-points, light settings) to 11 s (1,024 k-points) on 4 vCPUs (AMD EPYC), summing to 43 s.", "Our DFT code, r²SCAN relaxation (8 atoms, 432 k-points, 5 steps): 13 s on 4 vCPUs (AMD EPYC).", "Our DFT code, r²SCAN single point with band energies (8 atoms, 441 k-points, bands at 164 k-points): 11 s on 4 vCPUs (AMD EPYC).", "Our DFT code, r²SCAN single point with density of states (8 atoms, 162 k-points, 1,296-point k-mesh for the density of states): 13 s on 4 vCPUs (AMD EPYC).", "Our DFT code, r²SCAN+SOC single point with density of states (8 atoms, 162 k-points, 1,296-point k-mesh for the density of states): 11 s on 16 vCPUs (AMD EPYC).", "Together these used 8.3 vCPU-minutes."]}}